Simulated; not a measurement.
{"series": "Al0.75Sc0.25N with n Y on cation sites, in a cell of 48 formula units, as a film at -3% strain", "what_changes": "the number n", "about": "These values are gathered from the members' own records, and the series may have further members that aren't given here. A pair of members is compared in the methods that have both. The methods disagree on it if two put it in opposite orders, each by more than any stated margin, and it's otherwise too close to tell if one is within that margin. Signs are counted likewise. A percentage is null where the mean size is within the margin. Agreement between methods doesn't show that they're right.", "quantities": [{"quantity": "the wurtzite phase's gap, in eV", "methods_and_checks": ["DFT, from structures that the learned potential PET-MAD proposed. Each semilocal functional has its own relaxations, and any other method is a single point on those of r²SCAN+rVV10. A film is a bulk cell, strained from its own composition's stress-free wurtzite phase. The gap counts a defect's level. The nearest checks against measurements follow. The HSE06 gap, against AlScN, AlBN, AlYN and ZnMgO films: 12% off on 13 values (mark 10%); the changes are 39% off; 7 of 8 go the right way. This missed our marks."], "members": [{"member": "n = 0 (Al36Sc12N48)", "r²SCAN+rVV10": 4.05, "r²SCAN": 4.07, "PBEsol": 3.61, "LDA": 3.59, "HSE06": 4.96}, {"member": "n = 4 (Al32Sc12Y4N48)", "r²SCAN+rVV10": 3.71, "r²SCAN": 3.74, "PBEsol": 3.28, "LDA": 3.26, "HSE06": 4.6}, {"member": "n = 8 (Al28Sc12Y8N48)", "r²SCAN+rVV10": 3.42, "r²SCAN": 3.45, "PBEsol": 3.01, "LDA": 2.98, "HSE06": 4.28}], "agreement": {"margin": 0.03, "all methods": {"on_each_member's_sign": {"agree": 3, "disagree": 0}, "on_each_pair's_order": {"agree": 3, "disagree": 0}}, "r²SCAN against r²SCAN+rVV10": {"on_each_member's_sign": {"agree": 3, "disagree": 0}, "on_each_pair's_order": {"agree": 3, "disagree": 0}, "mean_difference": 0.0267, "mean_absolute_difference_as_percent_of_the_mean_size": 0.7, "mean_absolute_difference_in_changes_between_members_as_percent_of_their_mean_size": 1.6}, "PBEsol against r²SCAN+rVV10": {"on_each_member's_sign": {"agree": 3, "disagree": 0}, "on_each_pair's_order": {"agree": 3, "disagree": 0}, "mean_difference": -0.427, "mean_absolute_difference_as_percent_of_the_mean_size": 11.4, "mean_absolute_difference_in_changes_between_members_as_percent_of_their_mean_size": 4.8}, "LDA against r²SCAN+rVV10": {"on_each_member's_sign": {"agree": 3, "disagree": 0}, "on_each_pair's_order": {"agree": 3, "disagree": 0}, "mean_difference": -0.45, "mean_absolute_difference_as_percent_of_the_mean_size": 12.1, "mean_absolute_difference_in_changes_between_members_as_percent_of_their_mean_size": 3.2}, "HSE06 against r²SCAN+rVV10": {"on_each_member's_sign": {"agree": 3, "disagree": 0}, "on_each_pair's_order": {"agree": 3, "disagree": 0}, "mean_difference": 0.887, "mean_absolute_difference_as_percent_of_the_mean_size": 23.8, "mean_absolute_difference_in_changes_between_members_as_percent_of_their_mean_size": 7.9}}}, {"quantity": "the barrier to uniform reversal by the layered hexagonal structure, in meV per formula unit", "methods_and_checks": ["DFT, from structures that the learned potential PET-MAD proposed. Each semilocal functional has its own relaxations, and any other method is a single point on those of r²SCAN+rVV10. A film is a bulk cell, strained from its own composition's stress-free wurtzite phase. A barrier is its top over the starting state, so it leaves out the larger climb from any lower structure on the way. Barriers have no measured values. The nearest checks against measurements follow, for r²SCAN+rVV10. The steepest slope of a uniform reversal's energy against its polarisation, in stress-free cells, against alloy films' coercive fields: 4.0 times as large on 9 values (mark 50%). This missed our marks. In clamped AlScN it's 6 times. Films switch by nuclei and moving walls. That slope's relative changes, against those of coercive fields: the changes are 39% off; 12 of 14 go the right way. This met our marks."], "members": [{"member": "n = 0 (Al36Sc12N48)", "r²SCAN+rVV10": 529.9, "r²SCAN": 534.4, "PBEsol": 482.7, "LDA": 488.7, "HSE06": 523.5}, {"member": "n = 4 (Al32Sc12Y4N48)", "note": "Its own record lists a doubt. In LDA the band by the layered hexagonal structure settled on another way than in r²SCAN+rVV10, so its top (409.2 meV per formula unit) isn't counted as this route's barrier.", "r²SCAN+rVV10": 502.3, "r²SCAN": 505.1, "PBEsol": 452.8, "HSE06": 493.8}, {"member": "n = 8 (Al28Sc12Y8N48)", "r²SCAN+rVV10": 422.1, "r²SCAN": 433.4, "PBEsol": 365.3, "LDA": 360.7, "HSE06": 420.8}], "agreement": {"margin": 2.0, "all methods": {"on_each_member's_sign": {"agree": 3, "disagree": 0}, "on_each_pair's_order": {"agree": 3, "disagree": 0}}, "r²SCAN against r²SCAN+rVV10": {"on_each_member's_sign": {"agree": 3, "disagree": 0}, "on_each_pair's_order": {"agree": 3, "disagree": 0}, "mean_difference": 6.2, "mean_absolute_difference_as_percent_of_the_mean_size": 1.3, "mean_absolute_difference_in_changes_between_members_as_percent_of_their_mean_size": 7.9}, "PBEsol against r²SCAN+rVV10": {"on_each_member's_sign": {"agree": 3, "disagree": 0}, "on_each_pair's_order": {"agree": 3, "disagree": 0}, "mean_difference": -51.2, "mean_absolute_difference_as_percent_of_the_mean_size": 10.6, "mean_absolute_difference_in_changes_between_members_as_percent_of_their_mean_size": 8.9}, "HSE06 against r²SCAN+rVV10": {"on_each_member's_sign": {"agree": 3, "disagree": 0}, "on_each_pair's_order": {"agree": 3, "disagree": 0}, "mean_difference": -5.4, "mean_absolute_difference_as_percent_of_the_mean_size": 1.1, "mean_absolute_difference_in_changes_between_members_as_percent_of_their_mean_size": 6.7}, "LDA against r²SCAN+rVV10": {"on_each_member's_sign": {"agree": 2, "disagree": 0}, "on_each_pair's_order": {"agree": 1, "disagree": 0}, "mean_difference": -51.3, "mean_absolute_difference_as_percent_of_the_mean_size": 10.8, "mean_absolute_difference_in_changes_between_members_as_percent_of_their_mean_size": 18.7}}}, {"quantity": "the barrier on the lowest free path found, in meV per formula unit", "methods_and_checks": ["DFT, from structures that the learned potential PET-MAD proposed. Each semilocal functional has its own relaxations, and any other method is a single point on those of r²SCAN+rVV10. A film is a bulk cell, strained from its own composition's stress-free wurtzite phase. A barrier is its top over the starting state, so it leaves out the larger climb from any lower structure on the way. On a free path the rows of atoms needn't reverse in step, so its barrier depends on the cell's size. The main method is r²SCAN+rVV10. The other methods have only the saddle that is highest in the main one. Barriers have no measured values. The nearest checks against measurements follow, for r²SCAN+rVV10. The steepest slope of a uniform reversal's energy against its polarisation, in stress-free cells, against alloy films' coercive fields: 4.0 times as large on 9 values (mark 50%). This missed our marks. In clamped AlScN it's 6 times. Films switch by nuclei and moving walls. That slope's relative changes, against those of coercive fields: the changes are 39% off; 12 of 14 go the right way. This met our marks."], "members": [{"member": "n = 0 (Al36Sc12N48)", "r²SCAN+rVV10": 86.6, "r²SCAN": 81.6, "PBEsol": 83.7, "LDA": 88.0, "HSE06": 80.4}, {"member": "n = 4 (Al32Sc12Y4N48)", "r²SCAN+rVV10": 68.7, "r²SCAN": 65.9, "PBEsol": 66.1, "LDA": 68.2, "HSE06": 65.4}, {"member": "n = 8 (Al28Sc12Y8N48)", "r²SCAN+rVV10": 53.2, "r²SCAN": 48.4, "PBEsol": 51.2, "LDA": 54.7, "HSE06": 45.5}], "agreement": {"margin": 2.0, "all methods": {"on_each_member's_sign": {"agree": 3, "disagree": 0}, "on_each_pair's_order": {"agree": 3, "disagree": 0}}, "r²SCAN against r²SCAN+rVV10": {"on_each_member's_sign": {"agree": 3, "disagree": 0}, "on_each_pair's_order": {"agree": 3, "disagree": 0}, "mean_difference": -4.2, "mean_absolute_difference_as_percent_of_the_mean_size": 6.0, "mean_absolute_difference_in_changes_between_members_as_percent_of_their_mean_size": 6.6}, "PBEsol against r²SCAN+rVV10": {"on_each_member's_sign": {"agree": 3, "disagree": 0}, "on_each_pair's_order": {"agree": 3, "disagree": 0}, "mean_difference": -2.5, "mean_absolute_difference_as_percent_of_the_mean_size": 3.6, "mean_absolute_difference_in_changes_between_members_as_percent_of_their_mean_size": 2.7}, "LDA against r²SCAN+rVV10": {"on_each_member's_sign": {"agree": 3, "disagree": 0}, "on_each_pair's_order": {"agree": 3, "disagree": 0}, "mean_difference": 0.8, "mean_absolute_difference_as_percent_of_the_mean_size": 1.6, "mean_absolute_difference_in_changes_between_members_as_percent_of_their_mean_size": 6.0}, "HSE06 against r²SCAN+rVV10": {"on_each_member's_sign": {"agree": 3, "disagree": 0}, "on_each_pair's_order": {"agree": 3, "disagree": 0}, "mean_difference": -5.73, "mean_absolute_difference_as_percent_of_the_mean_size": 8.2, "mean_absolute_difference_in_changes_between_members_as_percent_of_their_mean_size": 13.2}}}, {"quantity": "the polarisation that reverses by the layered hexagonal structure, in μC/cm²", "methods_and_checks": ["DFT, from structures that the learned potential PET-MAD proposed. Each semilocal functional has its own relaxations, and any other method is a single point on those of r²SCAN+rVV10. A film is a bulk cell, strained from its own composition's stress-free wurtzite phase. The nearest checks against measurements follow, for r²SCAN+rVV10. The polarisation, against the remanent one of AlScN, AlBN, AlYN, AlGdN, GaScN and ZnMgO films: 7% off on 15 values (mark 10%); the changes are 37% off; 6 of 6 go the right way. This met our marks."], "members": [{"member": "n = 0 (Al36Sc12N48)", "r²SCAN+rVV10": 134.4, "r²SCAN": 134.2, "PBEsol": 133.7, "LDA": 135.6}, {"member": "n = 4 (Al32Sc12Y4N48)", "r²SCAN+rVV10": 126.9, "r²SCAN": 126.9, "PBEsol": 126.0, "LDA": 127.6}, {"member": "n = 8 (Al28Sc12Y8N48)", "r²SCAN+rVV10": 119.0, "r²SCAN": 119.2, "PBEsol": 117.7, "LDA": 118.8}], "agreement": {"margin": 0.3, "all methods": {"on_each_member's_sign": {"agree": 3, "disagree": 0}, "on_each_pair's_order": {"agree": 3, "disagree": 0}}, "r²SCAN against r²SCAN+rVV10": {"on_each_member's_sign": {"agree": 3, "disagree": 0}, "on_each_pair's_order": {"agree": 3, "disagree": 0}, "mean_difference": 0.0, "mean_absolute_difference_as_percent_of_the_mean_size": 0.1, "mean_absolute_difference_in_changes_between_members_as_percent_of_their_mean_size": 2.6}, "PBEsol against r²SCAN+rVV10": {"on_each_member's_sign": {"agree": 3, "disagree": 0}, "on_each_pair's_order": {"agree": 3, "disagree": 0}, "mean_difference": -0.967, "mean_absolute_difference_as_percent_of_the_mean_size": 0.8, "mean_absolute_difference_in_changes_between_members_as_percent_of_their_mean_size": 3.9}, "LDA against r²SCAN+rVV10": {"on_each_member's_sign": {"agree": 3, "disagree": 0}, "on_each_pair's_order": {"agree": 3, "disagree": 0}, "mean_difference": 0.567, "mean_absolute_difference_as_percent_of_the_mean_size": 0.6, "mean_absolute_difference_in_changes_between_members_as_percent_of_their_mean_size": 9.1}}}]}